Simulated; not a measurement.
{"formula": "Sm2BiO2", "space_group": "I4/mmm", "property": "Raman spectrum", "method": {"name": "harmonic modes at Γ, from force constants by perturbation theory in r²SCAN", "program": "Our DFT code, with our own scripts for the modes and their symmetries", "known_error": "In our tests on 8 metals, half of 23 measured Raman lines were met within 2.1%, but three were 13 to 15% off."}, "notes": ["Only a few kinds of bond are examined in naming a mode's motion, so it may also stretch others.", "The lines' areas aren't calculated.", "The k-points can move a metal's low modes far: in our tests a denser mesh raised one by half in one metal, and made a large imaginary one real in another.", "Wavevectors q are in the reciprocal axes of the conventional cell.", "The vibrations are calculated without spin–orbit coupling, which can shift them with such heavy atoms.", "Our tests of these vibrations against measurement had no crystal with a partly filled 4f shell in the core.", "The remaining notes are on the crystal's structure and ground state.", "Sm is calculated as trivalent, with its 4f electrons held in the core, so their moment and levels are left out. Its PAW file is pslibrary's, regenerated with an added f projector that was set by agreement with VASP.", "The ground state's values with spin–orbit coupling are our DFT code's without it, plus the changes that VASP finds in r²SCAN, since our DFT code can't add it with our PAW files that hold 4f electrons in the core."], "caution": "Some of these results are doubtful; see the notes after them.", "structure": {"cell": {"a": 3.95, "c": 13.775}, "sites": [["Sm", "4e", 0, 0, 0.3337], ["Bi", "2a", 0, 0, 0], ["O", "4d", 0, 0.5, 0.25]], "relaxed_in": "r²SCAN", "starting_structure": "a calculated one from the Materials Project"}, "values": {"lines_allowed_by_symmetry": 4, "strongest_line_cm-1": null, "strongest_line_percent_of_area": null, "strongest_line_efficiency_1e-9_per_cm_per_sr": null, "total_efficiency_1e-9_per_cm_per_sr": null, "lines": [{"frequency_cm-1": 123, "symmetry": "Eg", "kinetic_energy_and_motion": "Sm 99%"}, {"frequency_cm-1": 194, "symmetry": "A1g", "kinetic_energy_and_motion": "Sm 100%"}, {"frequency_cm-1": 355, "symmetry": "B1g", "kinetic_energy_and_motion": "O 100%; stretches Sm–O"}, {"frequency_cm-1": 515, "symmetry": "Eg", "kinetic_energy_and_motion": "O 99%; stretches Sm–O"}], "optical_modes_by_where_symmetry_allows_them": {"Raman": "A1g + B1g + 2Eg", "infrared": "2A2u + 2Eu"}}, "ground_state": {"method": "r²SCAN", "program": "our DFT code", "energy_above_hull_meV_per_atom": 0, "magnetic_order_without_4f_moments": "none"}, "notes_on_the_results": {"notes": ["In r²SCAN the crystal has no gap, so any laser would be in resonance.", "Its harmonic spectrum, by frozen waves, has a mode of 23i cm⁻¹ at q = (1/4, 1/4, 0), so the crystal may distort at 0 K, and all of this is for the undistorted structure."]}, "run_times": {"this_property": ["Our DFT code, r²SCAN DFPT Γ-point phonons with their ground state (5 atoms, 800 k-points): 6.8 min on 16 vCPUs (Intel Xeon)."]}}